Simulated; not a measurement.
{"formula": "CsAuI3", "space_group": "I4/mmm", "property": "relaxed structure and ground state", "method": {"name": "AM05", "program": "VASP 6.6.1", "in_general": "The crystal is relaxed with density functional theory in VASP, a plane-wave PAW code, using AM05, a GGA functional, with spin. DFT starts from a learned potential's guess (PET-MAD or PET-OMat) where that lies near the starting structure, and from the starting structure too where the guess goes far. A few collinear magnetic orders are tried wherever a moment survives, and the relaxation keeps the starting symmetry unless such an order lowers it. All this is at 0 K, for perfectly ordered crystals, without zero-point energy, spin–orbit coupling, a Hubbard U or long-range dispersion forces. VASP gives the energies, forces and stresses, and our own optimiser moves the atoms and the cell, with the stress corrected for the finite cutoff.", "caveats": ["Spin–orbit coupling, which is left out, may narrow this gap. In our tests on 207 iodides, pooled over methods from PBE and r²SCAN to hybrids and G₀W₀, it took 0.2 eV off the gap in the median, and up to 0.5."]}, "values": {"volume_Å3_per_atom": 42.57, "density_g_per_cm3": 5.54, "formation_energy_eV_per_atom": -0.692, "band_gap_eV": 0.75, "least_direct_gap_eV": 0.76, "magnetic_order": "none"}, "structure": {"cell": {"a": 8.307, "c": 12.337}, "sites": [["Cs", "4d", 0, 0.5, 0.25], ["Au", "2a", 0, 0, 0], ["Au", "2b", 0, 0, 0.5], ["I", "4e", 0, 0, 0.2101], ["I", "8h", 0.2728, 0.2728, 0]], "relaxed_in": "AM05", "starting_structure": "a measured one from the Crystallography Open Database", "before_relaxation": {"space_group": "I4/mmm", "cell": {"a": 8.284, "c": 12.092}, "sites": [["Cs", "4d", 0, 0.5, 0.25], ["Au", "2a", 0, 0, 0], ["Au", "2b", 0, 0, 0.5], ["I", "4e", 0, 0, 0.2139], ["I", "8h", 0.2742, 0.2742, 0]]}}, "measured": ["Measured at 297 K: a = 8.284 Å and c = 12.092 Å (Matsushita et al., Acta Crystallographica C, 1997; COD 2006239). The relaxed volume is 2.6% larger. In the measured cell, the relaxed fractional coordinates put every atom within 0.05 Å of its measured place."], "notes_on_the_results": {"notes": ["Relaxed CsAuI₃: space group I4/mmm, 10 atoms in the primitive cell, 42.57 Å³ per atom, 5.54 g/cm³", "Neighbours: Cs has 12 I (4 at 4.18 and 8 at 4.27 Å) [CsI₁₂ cuboctahedron]. Au1 has 6 I (2 at 2.59 and 4 at 3.21 Å, the nearest two 180° apart). Au2 has 6 I (4 at 2.67 and 2 at 3.58 Å) [AuI₄ square]. I1 has 2 Au at 2.59 and 3.58 Å (180° apart) and 4 Cs at 4.18 Å. I2 has 2 Au at 2.67 and 3.21 Å (180° apart) and 4 Cs at 4.27 Å.", "Formation energy: −0.692 eV per atom, from bcc Cs (space group Im-3m), fcc Au (space group Fm-3m) and solid I₂ (space group Cmce).", "Magnetism: no moments survive from a start with parallel spins.", "Band gap (AM05): 0.75 eV, indirect, from a point near k = (0.43, 0, 0.05) to a point near k = (0.5, 0, 0.06). At their nearest, the two edges' k-points lie 0.05 Å⁻¹ apart. The least direct gap is 0.76 eV, at a point near k = (0.47, 0, 0.13). Spin–orbit coupling, which is left out, may narrow this gap. In our tests on 207 iodides, pooled over methods from PBE and r²SCAN to hybrids and G₀W₀, it took 0.2 eV off the gap in the median, and up to 0.5. Here k is in the reciprocal axes of the conventional cell."]}, "run_times": {"this_calculation": ["VASP, AM05 single point, 2 runs (10 atoms): 42 s (16 k-points, spin-polarised, light settings) and 66 s (4×4×4 k-mesh) on 16 vCPUs (Intel Xeon).", "The learned potential PET-OMat, finite-difference Hessian to precondition DFT's relaxation, 2 runs (10 atoms): 8 to 9 s each on 4 vCPUs (Intel Xeon).", "VASP, AM05 relaxation, 2 runs (10 atoms): 2.6 min (75 k-points, 3 steps) and 2.9 min (3×3×3 k-mesh, 4 steps) on 16 vCPUs.", "VASP, AM05 single point with band energies (10 atoms, 75 k-points, bands at 110 k-points): 4.0 min on 16 vCPUs (AMD EPYC).", "Together these used 3.0 vCPU-hours."]}}